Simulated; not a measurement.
{"step": "Al(acac)Cl* → AlCl* + acac*", "abbreviations": {"acac": "acetylacetonate, C5H7O2"}, "face": "CoAl(110)", "about": "Part of a network of reactions for the thermal atomic layer deposition of CoAl on itself. The slab was cut from the crystal at rev-vdW-DF2's lattice (a = 2.839 Å), and is 6.2 Å thick, with its lowest 50% of atoms held and Al and Co outermost. It's the face that NiAl and RhAl have lowest in rev-vdW-DF2, and its surface energy is 5% above that of CoAl's own lowest, (210), at the middle of the film's range of chemical potentials. In rev-vdW-DF2's tests of this slab with Cl, CO and an adatom, a finer k-mesh than the energies' moved an energy of adsorption by up to 0.02 eV (0.8%), a wider cell (where the site was the same) by 0.006 eV (0.3%), and more held layers by 0.04 eV (1.9%), where the percentages are of those energies' mean size. The clean slab has no moment in rev-vdW-DF2, but r²SCAN+rVV10 has a magnetic state that is 41 meV an atom lower, which isn't used.", "method": "Plane-wave PAW DFT in our DFT code. rev-vdW-DF2 made the structures and vibrations, from starts that learned potentials proposed, and r²SCAN+rVV10, optB88-vdW and RPBE are single points on those structures. optB88-vdW is close kin to rev-vdW-DF2, so their agreement shows little, and RPBE has no dispersion, so it binds large fragments too weakly. A star marks what is adsorbed. Each fragment is alone in its cell on a clean face, where a film that grows is crowded and rough. Energies are electronic, with no zero-point energy unless they say so. The slab is Al32Co32, with its lowest 32 atoms held, in a cell of 0.91 nm² by 22.5 Å, with a dipole correction. Its k-mesh is 2×2 shifted for structures and 3×3 shifted for energies, which are extrapolated from a Gaussian smearing of 0.2 eV. Each energy had a search for lower electronic states. rev-vdW-DF2's also tested for a magnet, and the other methods have spin only where it found one. Wavenumbers are with the slab held still, so by the reduced mass the stretch of a bond to one of its atoms is too low, by up to about half where that atom is much the lighter. Reactants and products are each at their lowest found, and apart, from runs that aren't among those timed here. Atoms count as bonded within 1.22 times the sum of their covalent radii plus 0.1 Å, and hollows of different stacking aren't told apart.", "search": "The learned potential PET-MAD began 32 scans, and refined the lowest, which it also tried at 24 other places. Another learned potential climbed from 32 copies of the lowest tops. DFT tried 4 of the lowest paths, and a lower one may exist. Moves between sites and conformers are taken to be faster than the step. One calculator jumped between all these structures, which is the likely cause of any warning on its trajectory's energy.", "known_errors": ["Against 15 barriers of small molecules on Ru, Rh, Ir and NiAl, derived from measurements (three are those of functionals that match molecular beams, one of them RPBE), the mean absolute error was 0.41 eV (46% of the mean size) in rev-vdW-DF2, 0.50 (55%) in r²SCAN+rVV10, 0.35 (39%) in optB88-vdW and 0.16 (18%) in RPBE. On average rev-vdW-DF2 put the 7 from the gas 0.56 eV (77%) too low, the 5 splittings on the surface 0.29 eV (31%) too low and the 3 recombinations 0.28 eV (22%) too high. In rev-vdW-DF2, 29 differences between them of over 0.2 eV (0.87 on average) were 58% off, and 86% had the right sign. So rev-vdW-DF2 missed our pass mark (0.2 eV and 25%, with differences under 50% off and 85% right in sign). RPBE met it. Trends between faces are barely tested. No measured case had a halogen, a precursor or a large ligand, or was on Mo or a silicide.", "In all 26 whole reactions that were checked against tabulated enthalpies (of metal halides, carbonyls and RuO₄), all four methods put the way from the gaseous precursor to the film too far uphill, by a mean 1.6 to 1.9 eV a molecule (47% to 57% of the mean size). Their spread doesn't show this error, and how it's shared among the steps is unknown.", "A random 162 steps were searched again on PET-MAD alone, about three times as hard and from another seed. In rev-vdW-DF2 its top was over 0.1 eV lower (about 14% of a typical barrier) in 24, and that much higher in 11. Only 10 of the lower ones were converged saddles that lead to the products, and those were at most 0.5 eV lower.", "As a test of the program alone, VASP made r²SCAN+rVV10 single points on the same structures for 1099 steps of smaller fragments without spin. Its barriers differed from our DFT code's by a mean 0.004 eV (0.6% of their mean size), and by at most 0.03."], "outcome": "The top is a saddle that was converged on DFT's forces, with a negative curvature along its mode. DFT relaxations from its two sides gave the structures before and after it. Those could stop at 0.05 eV/Å, so either may be a shelf and no true minimum. It's the highest point of a path of several stages, not all of which DFT followed.", "top_above_the_reactants_eV": {"rev-vdW-DF2": 0.78, "r²SCAN+rVV10": 0.72, "optB88-vdW": 0.84, "RPBE": 0.86, "range": "0.14 eV, 18% of their mean size (0.12 eV without RPBE)"}, "reaction_energy_eV": {"rev-vdW-DF2": 0.51, "r²SCAN+rVV10": 0.4, "optB88-vdW": 0.64, "RPBE": 0.42, "range": "0.24 eV, 49% of their mean size (0.24 eV without RPBE)", "signs": "agree"}, "rates": {"about": "By transition-state theory, at kT/h over the highest in free energy of the top and the two sides, with no tunnelling, diffusion or count of equivalent paths. Where two fragments meet, a constant is per site, and is to be multiplied by both coverages. The adsorbate's atoms vibrate harmonically on a rigid slab, with imaginary modes and those under 50 cm⁻¹ raised to that, which understates the entropy of what is loosely bound.", "°C": [200, 300, 400], "forward": {"rev-vdW-DF2_zero_point_change_to_the_top_eV": -0.03, "rev-vdW-DF2_prefactor_over_the_top_at_300_°C_per_s": "1.9e+13", "log10_rate_constant_per_s": {"rev-vdW-DF2": [5.3, 6.7, 7.8], "r²SCAN+rVV10": [5.9, 7.3, 8.2], "optB88-vdW": [4.6, 6.2, 7.3], "RPBE": [4.4, 6.0, 7.1], "range": [1.5, 1.3, 1.1], "range_without_RPBE": [1.3, 1.1, 0.9]}}, "backward": {"rev-vdW-DF2_zero_point_change_to_the_top_eV": -0.01, "rev-vdW-DF2_prefactor_over_the_top_at_300_°C_per_s": "5.3e+12", "log10_rate_constant_per_s": {"rev-vdW-DF2": [9.9, 10.5, 10.8], "r²SCAN+rVV10": [9.4, 10.0, 10.5], "optB88-vdW": [10.6, 11.0, 11.3], "RPBE": [8.1, 8.9, 9.5], "range": [2.5, 2.1, 1.8], "range_without_RPBE": [1.2, 1.0, 0.8]}}}, "in_rev-vdW-DF2": {"apart": {"Al(acac)Cl*": "Al to 2 Al and 1 Co; C to 1 Co (×2); O to 1 Al (×2); C to 1 Al and 1 Co", "AlCl*": "Al to 2 Al and 2 Co", "acac*": "C to 1 Co (×2); O to 1 Al and 1 Co (×2); C to 1 Al and 1 Co"}, "along_the_path": {"before": {"eV_against_the_top_on_the_structures_mesh": -0.47, "parting_Al1–O7_Å": 1.86, "bonded": "Al to 2 Al and 1 Co; C to 1 Co (×3); O to 1 Al; O to 2 Al and 1 Co"}, "top": {"eV_against_the_top_on_the_structures_mesh": 0.0, "parting_Al1–O7_Å": 3.02, "bonded": "Al to 2 Al and 2 Co; C to 1 Co (×2); O to 2 Al and 1 Co (×2)"}, "after": {"eV_against_the_top_on_the_structures_mesh": -0.25, "parting_Al1–O7_Å": 3.24, "bonded": "Al to 2 Al and 2 Co; C to 1 Co (×3); O to 1 Al and 1 Co; O to 2 Al"}}, "at_the_top": {"bonds_to_the_slab_Å": {"Al1–Co(s)": [2.31, 2.34], "Al1–Al(s)": [2.73, 2.74], "C6–Co(s)": [2.01], "O7–Al(s)": [1.99, 2.15], "O7–Co(s)": [2.07], "C10–Co(s)": [2.0], "O15–Al(s)": [1.96, 2.17], "O15–Co(s)": [2.03]}, "own_bonds_Å": {"C2–C6": 1.5, "C6–O7": 1.39, "C6–C8": 1.43, "C8–C10": 1.45, "C10–C11": 1.5, "C10–O15": 1.4, "Al1–Cl16": 2.13}, "bader_charge_e": -1.05, "bader_charges_e": {"Al1": 1.53, "C2": 0.03, "C6": 0.39, "O7": -1.31, "C8": -0.17, "C10": 0.38, "C11": 0.03, "O15": -1.31, "Cl16": -0.82}, "work_function_eV": {"clean": 5.0, "with_it": 4.38}, "d_band_centre_of_the_bonded_atoms_when_clean_eV": -0.72, "largest_move_of_a_slab_atom_Å": 0.2, "wavenumbers_cm-1": "16i 52 56 114 134 145 164 191 204 209 226 239 245 251 266 320 382 391 430 493 524 539 632 790 809 836 928 987 1005 1008 1081 1185 1221 1244 1352 1355 1411 1412 1416 1422 1440 2907 2908 2970 2976 3010 3016 3020", "structure_Å": "Al1 0.00 0.00 1.69; C2 3.36 -2.70 2.85; H3 3.67 -1.73 2.44; H4 2.83 -2.53 3.81; H5 4.26 -3.30 3.05; C6 2.44 -3.41 1.90; O7 1.43 -2.64 1.34; C8 2.20 -4.81 2.00; H9 2.98 -5.37 2.53; C10 0.96 -5.55 1.85; C11 0.61 -6.61 2.86; H12 0.28 -6.12 3.79; H13 -0.21 -7.25 2.49; H14 1.47 -7.24 3.10; O15 -0.13 -4.87 1.32; Cl16 0.09 -0.08 3.82; Al(s) 1.77 -1.09 -0.10; Al(s) -1.64 1.21 -0.13; Co(s) -0.78 -1.05 -0.22; Co(s) 0.87 1.17 -0.15; Co(s) 2.65 -3.48 -0.10; Al(s) -0.03 -3.30 0.15; Co(s) 0.93 -5.78 -0.14; Al(s) -1.61 -5.74 0.00"}}, "doubts": ["Some of these results are doubtful; see the notes after them."], "notes_on_the_results": {"doubts": ["Al(acac)Cl* had the program's warning on its electronic state: unconfirmed nonmagnetic state."]}, "run_times": ["a search for a fragment's poses with the learned potential PET-MAD (80 atoms): 760 s on 16 vCPUs (AMD EPYC).", "a search for a step's saddles with the learned potential PET-MAD (80 atoms): 1,469 s on 16 vCPUs (AMD EPYC).", "rev-vdW-DF2 search for a saddle and its ends in our DFT code, with the learned potential PET-MAD choosing the steps, 2 runs (80 atoms): 292 to 702 s each on 16 vCPUs (AMD EPYC).", "rev-vdW-DF2 relaxation of a slab in our DFT code (64 atoms): 17 s on 16 vCPUs (AMD EPYC).", "rev-vdW-DF2 single point on a slab in our DFT code, with a search for lower electronic states, 3 runs (64 to 80 atoms): 11 to 393 s each on 16 vCPUs (AMD EPYC).", "r²SCAN+rVV10 single point on a slab in our DFT code, with a search for lower electronic states, 2 runs (64 to 80 atoms): 62 to 121 s each on 16 vCPUs (AMD EPYC).", "optB88-vdW single point on a slab in our DFT code, with a search for lower electronic states, 2 runs (64 to 80 atoms): 23 to 28 s each on 16 vCPUs (AMD EPYC).", "RPBE single point on a slab in our DFT code, with a search for lower electronic states, 2 runs (64 to 80 atoms): 15 to 40 s each on 16 vCPUs (AMD EPYC).", "searches for saddles and their ends with a learned potential, and not DFT (80 atoms): 29 s on one shared H100.", "rev-vdW-DF2 force constants of an adsorbate by finite differences in our DFT code, 3 runs (80 atoms): 248 to 309 s each on 16 vCPUs (AMD EPYC)."]}